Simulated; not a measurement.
{"fragment": "CH3Cl", "formula": "CH3Cl", "face": "NbSi₂(10-12)", "about": "Part of a network of reactions for the thermal atomic layer deposition of NbSi2 on itself. The slab was cut from the crystal at rev-vdW-DF2's lattice (a = 4.810, c = 6.607 Å), and is 7.6 Å thick, with its lowest 52% of atoms held and Si outermost. In rev-vdW-DF2 it had the lowest surface energy, by only 1 to 3%, of 24 endings of 6 low-index faces that aren't polar, each in its smallest cell, at chemical potentials midway between those of the film's equilibria with its two neighbouring solids. In rev-vdW-DF2's tests of this slab with Cl, CO and an adatom, a finer k-mesh than the energies' moved an energy of adsorption by up to 0.006 eV (0.5%), a wider cell (where the site was the same) by 0.01 eV (1.0%), and more held layers by 0.03 eV (2.5%), where the percentages are of those energies' mean size.", "method": "Plane-wave PAW DFT. rev-vdW-DF2 made the structures and vibrations, from starts that learned potentials proposed, and r²SCAN+rVV10, optB88-vdW and RPBE are single points on those structures. optB88-vdW is close kin to rev-vdW-DF2, so their agreement shows little, and RPBE has no dispersion, so it binds large fragments too weakly. A star marks what is adsorbed. Each fragment is alone in its cell on a clean face, where a film that grows is crowded and rough. Energies are electronic, with no zero-point energy unless they say so. The slab is Nb27Si60, with its lowest 45 atoms held, in a cell of 1.53 nm² by 25 Å, with a dipole correction. Its k-mesh is 2×2 shifted for structures and 3×3 shifted for energies, which are extrapolated from a Gaussian smearing of 0.2 eV. Each energy had a search for lower electronic states. rev-vdW-DF2's also tested for a magnet, and the other methods have spin only where it found one. Free molecules and solids were relaxed in rev-vdW-DF2 too, in cells and meshes of their own, and each method has one cutoff for them and the slab. Atoms count as bonded within 1.22 times the sum of their covalent radii plus 0.1 Å, and hollows of different stacking aren't told apart. Wavenumbers are with the slab held still, so by the reduced mass the stretch of a bond to one of its atoms is too low, by up to about half where that atom is much the lighter.", "search": "The learned potential PET-MAD relaxed 40 starts, which were made by docking it at random sites. It then tried 16 changes to the lowest. Another learned potential relaxed 96 more starts. DFT relaxed 5 of the proposed structures.", "known_errors": ["Against 9 binding energies of H, O and small molecules on Ru, Rh and Ir, derived from measurements, the mean absolute error was 0.33 eV (29% of the mean size) in rev-vdW-DF2, 0.49 (43%) in r²SCAN+rVV10, 0.33 (29%) in optB88-vdW and 0.29 (25%) in RPBE. In rev-vdW-DF2, all of them were too strong. RPBE's error is mostly that of NH₃ and two alkanes, which it binds too weakly or not at all. In rev-vdW-DF2, 7 differences between them of over 0.2 eV (0.61 on average) were 25% off, and 100% had the right sign. So rev-vdW-DF2 missed our pass mark (0.2 eV and 25%, with differences under 50% off and 85% right in sign). Trends between faces are barely tested. No measured case had a halogen, a precursor or a large ligand, or was on Mo or a compound.", "A random 75 early fragments were searched again, about three times as hard and from another seed. In rev-vdW-DF2 that found a state over 0.1 eV lower (3% of a mean formation energy) in 6 of them, by at most 0.8 eV. The larger ones among them had had about 50 to 65 starts on PET-MAD, where later ones have 112."], "adsorption_energy_eV": {"reaction": "CH3Cl(g) → CH3Cl*", "rev-vdW-DF2": -0.42, "r²SCAN+rVV10": -0.47, "optB88-vdW": -0.44, "RPBE": 0.14, "range": "0.61 eV, 166% of their mean size (0.05 eV without RPBE)", "signs": "differ, but only by RPBE's"}, "formation_energy_eV": {"reaction": "CH4(g) + HCl(g) → CH3Cl* + H2(g)", "rev-vdW-DF2": 0.43, "r²SCAN+rVV10": 0.48, "optB88-vdW": 0.39, "RPBE": 1.08, "range": "0.69 eV, 116% of their mean size (0.09 eV without RPBE)", "signs": "agree"}, "desorption": {"about": "Whole, by detailed balance with an ideal gas, assuming that every collision sticks with no barrier, on 15 sites a nm². It may react sooner. The adsorbate's atoms vibrate harmonically on a rigid slab, with imaginary modes and those under 50 cm⁻¹ raised to that, which understates the entropy of what is loosely bound.", "°C": [200, 300, 400], "rev-vdW-DF2_zero_point_change_on_adsorbing_eV": 0.03, "free_energy_of_adsorption_at_10_Pa_eV": {"rev-vdW-DF2": [0.7, 0.92, 1.13], "r²SCAN+rVV10": [0.65, 0.87, 1.08], "optB88-vdW": [0.68, 0.9, 1.11]}, "log10_rate_constant_per_s": {"rev-vdW-DF2": [11.5, 12.1, 12.4], "r²SCAN+rVV10": [11.0, 11.7, 12.1], "optB88-vdW": [11.3, 11.9, 12.3], "range": [0.5, 0.4, 0.3]}, "unbound_at_this_structure_or_too_weakly_bound_for_a_rate_in": ["RPBE"]}, "in_rev-vdW-DF2": {"bonded": "Cl to 1 Nb", "bonds_to_the_slab_Å": {"Cl5–Nb(s)": [2.79]}, "own_bonds_Å": {"C1–H2": 1.1, "C1–H3": 1.09, "C1–H4": 1.1, "C1–Cl5": 1.81}, "bader_charge_e": -0.03, "bader_charges_e": {"C1": 0.09, "H2": 0.06, "H3": 0.06, "H4": 0.06, "Cl5": -0.3}, "work_function_eV": {"clean": 4.98, "with_it": 4.48}, "d_band_centre_of_the_bonded_atoms_when_clean_eV": 0.64, "largest_move_of_a_slab_atom_Å": 0.09, "wavenumbers_cm-1": "58 65 90 110 133 168 637 985 987 1306 1405 1414 2960 3064 3088", "poses_and_their_eV_above_it_on_the_structures_mesh": [["Cl to 1 Nb", 0.0], ["Cl to 1 Nb", 0.02], ["Cl to 1 Nb", 0.07], ["no bond to the slab", 0.13]], "structure_Å": "C1 0.00 0.00 2.80; H2 -0.95 -0.46 2.50; H3 0.13 0.01 3.88; H4 0.11 1.00 2.36; Cl5 1.33 -1.04 2.12; Nb(s) 1.18 -1.20 -0.65"}, "run_times": ["a search for a fragment's poses with the learned potential PET-MAD (92 atoms): 244 s on 16 vCPUs (AMD EPYC).", "relaxations with a learned potential, and not DFT (92 atoms): 22 s on one shared H100.", "rev-vdW-DF2 relaxation of a slab, 6 runs (87 to 92 atoms): 33 to 479 s each on 16 vCPUs (AMD EPYC, Intel Xeon).", "rev-vdW-DF2 single point on a slab, with a search for lower electronic states, 3 runs (87 to 92 atoms): 16 to 198 s each on 16 vCPUs (AMD EPYC).", "r²SCAN+rVV10 single point on a slab, with a search for lower electronic states, 2 runs (87 to 92 atoms): 89 to 132 s each on 16 vCPUs (AMD EPYC).", "optB88-vdW single point on a slab, with a search for lower electronic states, 2 runs (87 to 92 atoms): 48 to 49 s each on 16 vCPUs (AMD EPYC).", "RPBE single point on a slab, with a search for lower electronic states, 2 runs (87 to 92 atoms): 24 to 36 s each on 16 vCPUs (AMD EPYC).", "rev-vdW-DF2 force constants of an adsorbate by finite differences in the DFT code (92 atoms): 780 s on 16 vCPUs (Intel Xeon)."]}